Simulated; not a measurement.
{"formula": "BaLaMgRuO6", "space_group": "I-4", "property": "piezoelectric response", "method": {"name": "r²SCAN, from the Berry phases and stresses of strained cells, the Born charges and the vibrations at Γ, at 0 K", "program": "dft", "known_error": "In our tests of r²SCAN on three crystals like wurtzite, d₃₃ was 2 to 20% from the measured one, and a soft crystal's coefficients, or those whose electrons' and atoms' parts largely cancel, can be much further off; none of those tests was on a magnet."}, "notes": ["The remaining notes are on the crystal's structure and ground state.", "r²SCAN can choose the wrong magnetic order, or give one to a crystal that really has none."], "caution": "The crystal's structure or ground state is in some doubt; see the notes after the results.", "structure": {"cell": {"a": 5.605, "c": 8.063}, "sites": [["Ba", "2a", 0, 0, 0], ["La", "2b", 0, 0, 0.5], ["Mg", "2c", 0, 0.5, 0.25], ["Ru", "2d", 0, 0.5, 0.75], ["O", "4f", 0, 0.5, 0.5074], ["O", "8g", 0.2007, 0.215, 0.7346]], "relaxed_in": "r²SCAN", "starting_structure": "a calculated one from the Materials Project"}, "values": {"largest_longitudinal_e_C_per_m2": null, "largest_longitudinal_d_pC_per_N": null, "largest_shear_d_pC_per_N": null, "size_of_hydrostatic_d_pC_per_N": null, "largest_longitudinal_g_mV_m_per_N": null, "largest_thickness_coupling_k2_percent": null, "largest_shear_thickness_coupling_k2_percent": null, "largest_clamped_film_e31f_C_per_m2": null, "largest_harvesting_figure_GPa": null, "e_C_per_m2": null, "d_pC_per_N": null}, "ground_state": {"method": "r²SCAN", "program": "dft", "energy_above_hull_meV_per_atom": 14, "magnetic_order": "antiferromagnetic"}, "notes_on_the_results": {"notes": ["No reliable coefficients were found. A vibration at Γ is imaginary, at 42i cm⁻¹, so in r²SCAN the crystal would distort, unless zero-point motion or heat holds it. The response to a strain is given only at a minimum. That vibration's kinetic energy is 75% O and 21% La.", "The remaining notes are on the crystal's structure and ground state.", "Without a U, the gap in r²SCAN of a compound with moments on an open d shell can be several times too narrow.", "The ground state leaves out spin–orbit coupling, which is strong on Ru, and can change or remove the moments, and with them the order and any gap."]}, "run_times": {"this_property": ["r²SCAN finite-difference Γ-point phonons with their ground state (20 atoms, 96 k-points, spin-polarised): 7.2 min on 16 vCPUs (AMD EPYC).", "r²SCAN single point with Berry-phase polarisation, 31 runs (20 atoms, 245 k-points, spin-polarised): 24 to 82 s each on 16 vCPUs (AMD EPYC), summing to 31 min.", "HSE06 single point (20 atoms, 32 k-points, spin-polarised): 55 s on 16 vCPUs (AMD EPYC).", "HSE06 DFPT permittivity and Born charges with their ground state (20 atoms, 32 k-points, further k-points of its own for the field's response, spin-polarised): 5.0 min on 32 vCPUs (AMD EPYC).", "Together these used 13 vCPU-hours."]}}